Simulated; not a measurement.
{"material": "amorphous Al₅₃Y₄₇ oxide", "nominal_atomic_percent": {"Al": 21.2, "O": 60.0, "Y": 18.8}, "how_its_cells_were_made": "The learned potential PET-MAD-S 1.6 cooled 6 melts of about 100 atoms (starting temperature 3400 to 4000 K) at 75 to 87 K/ps, with its pressure corrected to DFT's, to 45% of their starting temperature, and then to 300 K in a few ps. VASP, in r²SCAN+rVV10 without spin, then relaxed each glass's atoms and volume at 0 K. Springs kept the hot anions from pairing. So fast a quench leaves more disorder than a real glass has, and the composition may really crystallise or unmix.", "cell": "Number 5 of 6. One cell's values scatter about the glass's.", "atoms_in_the_cell": {"Al": 21, "O": 60, "Y": 19}, "structure": {"method": "A learned potential's quench, last relaxed in r²SCAN+rVV10 by our DFT code.", "cubic_cell_side_angstrom": 10.899, "positions_angstrom": {"Al": [[3.71, 5.34, 6.2], [7.87, 9.42, 10.86], [3.72, 8.93, 0.75], [10.1, 8.25, 4.0], [7.55, 7.34, 8.2], [4.74, 0.58, 8.29], [5.36, 0.47, 0.44], [6.04, 8.84, 2.56], [5.23, 3.61, 0.59], [0.65, 0.51, 4.73], [8.51, 4.53, 7.5], [1.75, 8.69, 9.88], [2.08, 10.27, 7.48], [8.33, 4.05, 10.74], [10.89, 3.64, 8.88], [8.65, 2.01, 1.36], [1.9, 4.92, 3.88], [9.86, 9.6, 9.19], [4.39, 7.03, 3.48], [9.89, 2.53, 6.42], [6.31, 3.13, 3.09]], "O": [[8.31, 8.51, 9.33], [4.33, 4.9, 10.7], [6.16, 7.02, 3.05], [6.6, 3.79, 10.33], [6.7, 7.81, 6.69], [4.84, 10.06, 1.54], [1.59, 10.38, 9.18], [6.21, 6.72, 9.21], [5.78, 1.98, 8.09], [0.22, 5.03, 3.44], [3.21, 0.75, 7.44], [7.2, 4.0, 4.35], [8.35, 2.67, 7.29], [4.7, 6.23, 5.1], [9.74, 4.31, 6.18], [3.63, 8.59, 9.92], [7.28, 1.78, 2.4], [9.26, 4.31, 9.2], [0.34, 2.5, 7.6], [2.05, 4.92, 5.66], [1.61, 6.96, 10.35], [5.52, 10.04, 7.72], [6.83, 4.8, 7.05], [1.81, 1.93, 4.73], [6.93, 0.01, 10.67], [4.09, 7.44, 1.61], [6.92, 8.43, 1.02], [5.06, 2.27, 4.0], [1.79, 10.56, 3.49], [9.38, 10.88, 8.2], [5.91, 4.41, 1.96], [9.61, 9.88, 0.09], [2.44, 3.77, 2.66], [4.27, 0.45, 9.97], [2.63, 6.56, 3.55], [4.36, 3.73, 6.43], [10.57, 7.88, 2.31], [8.7, 2.21, 10.54], [10.16, 10.02, 3.9], [0.12, 5.45, 0.82], [2.94, 8.8, 6.99], [9.99, 1.29, 2.18], [8.92, 6.96, 4.36], [3.16, 3.16, 8.82], [4.52, 8.79, 4.04], [10.07, 1.47, 5.1], [0.6, 5.24, 8.35], [0.15, 8.35, 8.97], [0.51, 7.77, 5.08], [8.31, 5.87, 0.28], [3.71, 5.91, 7.88], [1.7, 1.32, 1.22], [8.95, 6.37, 7.71], [1.92, 9.13, 0.82], [7.08, 0.67, 5.63], [9.04, 3.74, 1.54], [1.12, 10.43, 6.08], [4.73, 2.02, 1.07], [7.14, 9.66, 3.63], [0.91, 3.28, 10.31]], "Y": [[6.09, 9.68, 5.6], [0.47, 3.27, 1.63], [5.25, 4.24, 8.56], [2.29, 1.46, 10.03], [10.89, 6.08, 6.29], [1.51, 6.94, 1.65], [6.29, 2.68, 5.94], [6.97, 6.1, 5.07], [6.11, 6.36, 0.61], [4.65, 7.98, 8.14], [10.19, 6.49, 9.85], [2.33, 8.88, 4.87], [7.81, 1.18, 8.83], [0.28, 10.37, 1.78], [9.36, 5.8, 2.38], [2.44, 2.67, 6.65], [2.42, 5.09, 9.65], [3.17, 1.65, 2.98], [8.43, 0.51, 3.93]]}}, "density": {"method": "The volume that VASP's r²SCAN+rVV10 gave after the learned potential's quench.", "known_error": "It was 4% from the measured density (root mean square) in 45 oxide glasses and dense films.", "g_per_cm3": 4.12}, "thermal_conductivity": {"method": "Calculated by the harmonic theory of Allen and Feldman, in r²SCAN+rVV10 without spin, by our plane-wave PAW DFT code. That relaxed the cell's atoms again at its volume, to 0.003 eV/Å, and found its force constants by perturbation theory, at 500 eV and Γ. They were interpolated to 4×4×4 wavevectors, with the long-ranged forces of the Born charges. A mode's diffusivity sums its couplings to the others by the heat flux, and we gave that sum's delta function a Gaussian's standard deviation of 1.2 meV, which is four spacings of the lower half of the modes. The modes have Bose–Einstein statistics, and the structure is frozen at every temperature. Anharmonicity, the long free paths of sound waves, any electrons' heat and a film's interfaces are left out.", "known_error": "It usually reads low, and it failed its check on films. For about 55 bulk oxide glasses at room temperature, it gave a median 0.8 of the measured value, and 0.65 to 1.1 for eight in ten. About a quarter of those were measured as diffusivities, which we multiplied by our own heat capacities. For 19 oxide and nitride films the median was 0.8 too, but that range was 0.5 to 1.6, and it predicted the changes between one laboratory's films no better than assuming none. In–Zn and In–Ga–Zn oxides read 0.45 to 0.75, and no oxide of Hf or Zr could be checked. Other temperatures are nearly unchecked, and the cold values can be much lower still, as Si₃N₄'s was at 100 K.", "at_300_k_w_per_m_k": 0.894, "along_x_y_and_z_at_300_k_w_per_m_k": [0.903, 0.864, 0.917], "by_temperature_w_per_m_k": {"100 K": 0.42, "150 K": 0.599, "200 K": 0.731, "250 K": 0.826, "300 K": 0.894, "400 K": 0.981, "500 K": 1.03, "600 K": 1.06}}, "dielectric_response": {"method": "Perturbation theory in r²SCAN+rVV10 by our DFT code, on a shifted 2×2×2 mesh, with the ions' part from the harmonic modes at Γ. One soft mode can dominate that part in a cell.", "known_error": "These weren't themselves checked against measurements. In 356 oxide cells both constants were a median 2% above those of a method in VASP, whose static constant erred by about 25% against measured oxides. That one was 1.6 to 1.8 times too high for five of nine films with much La or Zr, and only 0.4 to 0.6 of the four highest measured constants, those of Nb₂O₅, SrTa₂O₆, LaLuO₃ and a bismuth borate.", "electronic_dielectric_constant": 3.3, "static_dielectric_constant": 13.5, "mean_born_charges_e": {"Al": 2.68, "O": -2.09, "Y": 3.63}}, "run_times": ["r²SCAN+rVV10 relaxation, perturbation theory with a field and Allen–Feldman sums in our DFT code (100 atoms): 635 s on 16 vCPUs (AMD EPYC)."]}